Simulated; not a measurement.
{"formula": "K3SbS4", "space_group": "Cmc2_1", "property": "the optical frequencies, with the atoms that move in each", "method": {"name": "lattice dynamics at Γ, starting from the crystal as relaxed in BLYP", "program": "our DFT code", "run_in": "BLYP", "as_run": ["Our DFT code calculated the vibrations at Γ by perturbation theory in BLYP, for the relaxed crystal."], "in_general": "The harmonic frequencies at the zone centre of the primitive cell are calculated in the ground state's own method and magnetic order, for a metal or an insulator. They leave out the longitudinal shift, anharmonicity and the rest of the zone, so they can't show that a crystal is stable. Against 15 or more crystals' measurements, r²SCAN's and HSE06's highest frequency was typically 2 or 3% off, more if soft. Our DFT code gives the force constants, or VASP the forces on displaced atoms, from which our own scripts take them. The scripts impose the crystal's symmetry and the acoustic sum rule, and find the modes."}, "notes": ["Our DFT code calculated the vibrations at Γ by perturbation theory in BLYP, for the relaxed crystal."], "caution": "Some of these results are doubtful; see the notes after them.", "structure": {"cell": {"a": 11.19, "b": 11.805, "c": 7.974}, "sites": [["K", "4a", 0, 0.1892, 0], ["K", "8b", 0.2157, 0.4582, 0.0021], ["Sb", "4a", 0, 0.2589, 0.5009], ["S", "4a", 0, 0.0761, 0.3678], ["S", "4a", 0, 0.4048, 0.2903], ["S", "8b", 0.1749, 0.2767, 0.6721]], "relaxed_in": "BLYP", "starting_structure": "a measured one from the Crystallography Open Database"}, "values": {"lowest_optical_vibration_at_Γ_in_cm⁻¹": -18, "highest_vibration_at_Γ_without_the_longitudinal_shift_in_cm⁻¹": 342}, "notes_on_the_results": {"notes": ["Optical vibrations at Γ in cm⁻¹, each with the element that has the largest share of its kinetic energy: 18i (75% K), 32 (83% K), 49 (36% K), 49 (36% Sb), 50 (44% Sb), 52 (84% K), 55 (75% K), 68 (79% K), 69 (80% K), 82 (75% S), 82 (66% S), 86 (57% K), 88 (64% S), 88 (54% S), 89 (69% S), 92 (70% K), 98 (91% K), 105 (84% K), 105 (50% K), 106 (72% K), 108 (84% K), 111 (65% K), 112 (83% K), 115 (86% K), 115 (68% K), 118 (58% K), 125 (63% K), 150 (98% S), 152 (93% S), 157 (89% S), 157 (98% S), 167 (77% S), 168 (79% S), 169 (83% S), 175 (80% S), 175 (83% S), 176 (81% S), 320 (99% S), 321 (98% S), 326 (76% S), 330 (77% S), 333 (75% S), 335 (73% S), 338 (73% S), 342 (72% S). In a polar crystal these are the transverse frequencies.", "The lowest frequency is too near zero to tell whether the crystal would distort, since for such a vibration a real one under 20 cm⁻¹ can't be told from an imaginary one.", "By site, the lowest vibration's kinetic energy is 57% K1, 19% S3 and 18% K2.", "With an imaginary vibration, no element's frequency in step with its copies is given, nor the root mean square of all."], "on_the_method": {"caveats": ["The lowest frequency is too near zero to tell whether the crystal would distort, since for such a vibration a real one under 20 cm⁻¹ can't be told from an imaginary one."]}}, "run_times": {"this_calculation": ["Our DFT code, BLYP DFPT Γ-point phonons with their ground state (16 atoms, 32 k-points): 22 s on 16 vCPUs (AMD EPYC)."]}}